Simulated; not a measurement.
{"material": "amorphous Ge₁₇Sb₈Se₇₅", "family": "infrared chalcogenide glasses", "design": {"base": "Se", "second": "Ge", "second_percent": 17, "third": "Sb", "third_percent": 8, "fourth": null, "fourth_percent": 0}, "nominal_atomic_percent": {"Ge": 17.0, "Sb": 8.0, "Se": 75.0}, "method": "One cell of this glass, which learned potentials quenched from the melt and DFT then relaxed. One cell's values scatter about the glass's. The melts were cooled under a load, which was chosen to bring six trial glasses near their measured densities. So fast a quench leaves more disorder than a real glass has, and the composition may really crystallise or unmix. VASP then calculated the cells in r²SCAN+rVV10 at one k-point, without spin. A cell counts as relaxed if no force is over 0.15 eV/Å. A learned potential proposes how the ions follow a strain or a field, and directions in which it slides are pinned. That can leave one cell's modulus a fifth too high. The moduli are Voigt's averages, an upper bound. Neighbours are counted within 0.4 Å of the sum of their covalent radii but not across four-membered rings, and their means are over the atoms. The mean bond length averages each kind of bond's median. The formation energy is from the elements' crystals and molecules, whose runs had their own cutoff and k-meshes, with no correction. The electrons' responses are plain r²SCAN's. The spectrum is of independent electrons on a finer mesh, with the empty bands raised by HSE06's shift. Tauc's line is fitted where α is 100,000 to 400,000 per cm. The index is at 1550 nm, from that spectrum alone. The index leaves out the defects' absorption, below the Tauc gap or under 0.25 eV in r²SCAN. A nearly gapless cell's index can be a fifth from the others'.", "check_against_measurements": {"summary": "Against measurements on chalcogenide films and glasses, this method's mean error, and its root-mean-square error in a change, were: density 3% low and 4% (32 cases, and 1 with no value); Young's modulus 14% low and 20% (32 cases); index 7% high and 11% (18 cases); dielectric constant κ 4% high and 24% (8 cases, and 2 with no value); Tauc gap 22% low and 29% (27 cases). Over amorphous materials of all sorts, they were 1% high and 2% for 50 bond lengths, and 1% high and 13% for 53 coordination numbers. Between like materials the Tauc gap did no better than predicting no change. There were too few cases to judge dielectric constant κ. No formation energy or thermal conductivity was compared.", "properties": {"density": {"bar": "met", "least_change_taken_as_resolved": "10%"}, "Young's modulus": {"bar": "missed, with an error in a change of 20%, against a bar of 13% and 44% for predicting no change", "least_change_taken_as_resolved": "22%"}, "refractive index": {"bar": "missed, with an error in a change of 11%, against a bar of 3.5% and 22% for predicting no change", "least_change_taken_as_resolved": "13%"}, "mean bond length": {"bar": "missed, with an error in a change of 2.7% among films, against a bar of 2% and 22% for predicting no change", "least_change_taken_as_resolved": "4%"}, "mean coordination number": {"bar": "missed, with an error in a change of 13% (15% among films), against a bar of 10% and 69% for predicting no change", "least_change_taken_as_resolved": "17%"}}, "failed": {"Tauc gap, between like materials": "an error in a change of 29%, against a bar of 9% and 24% for predicting no change"}}, "atoms_in_the_cell": {"Ge": 17, "Sb": 8, "Se": 75}, "density_g_per_cm3": 4.237, "youngs_modulus_gpa": 13.417, "mean_coordination": 2.44, "mean_bond_length_angstrom": 2.426, "formation_energy_ev_per_atom": -0.115, "bulk_modulus_gpa": 9.376, "shear_modulus_gpa": 5.318, "failures": [], "structure_from_the_learned_potential": {"cubic_cell_side_angstrom": 14.517, "positions_angstrom": {"Ge": [[12.811, 10.997, 4.512], [7.505, 1.574, 11.307], [14.098, 8.696, 5.917], [3.324, 2.074, 6.113], [12.634, 12.916, 11.722], [6.218, 5.927, 2.805], [3.832, 11.819, 7.417], [7.454, 9.362, 2.146], [11.571, 9.468, 11.806], [11.218, 3.124, 2.306], [5.693, 3.115, 8.743], [14.424, 6.161, 1.866], [2.243, 10.675, 10.416], [5.286, 2.288, 3.126], [11.599, 7.889, 8.627], [3.558, 0.742, 0.218], [8.618, 0.865, 3.854]], "Sb": [[4.654, 12.079, 14.489], [11.669, 1.538, 5.79], [10.497, 0.529, 13.995], [2.187, 4.122, 0.665], [5.988, 6.491, 14.137], [9.191, 8.202, 6.384], [10.121, 8.34, 14.453], [0.039, 3.018, 7.657]], "Se": [[7.104, 12.59, 0.75], [10.715, 6.214, 7.224], [8.949, 2.443, 2.118], [0.676, 4.138, 2.795], [11.984, 7.3, 10.879], [1.483, 1.74, 14.243], [12.316, 11.114, 10.255], [13.796, 8.775, 8.239], [12.032, 8.751, 4.721], [5.581, 10.993, 6.062], [8.093, 14.008, 12.352], [7.527, 7.061, 10.205], [1.355, 12.906, 10.16], [9.788, 9.786, 2.067], [12.727, 1.636, 1.096], [4.258, 14.056, 12.833], [9.976, 9.594, 8.426], [8.612, 6.443, 12.233], [1.36, 10.582, 13.628], [0.345, 3.992, 11.367], [14.122, 5.493, 8.309], [9.601, 12.146, 4.903], [1.792, 0.347, 6.832], [11.885, 2.788, 7.993], [0.495, 10.804, 5.303], [8.905, 1.811, 9.433], [4.251, 6.492, 1.644], [3.444, 13.521, 1.82], [12.088, 6.578, 2.2], [6.714, 9.951, 7.824], [11.632, 12.39, 6.038], [11.377, 4.895, 0.718], [3.819, 8.356, 12.557], [7.834, 5.509, 1.164], [5.287, 2.397, 0.748], [13.757, 0.468, 2.948], [4.541, 13.094, 9.315], [8.183, 2.988, 13.115], [9.347, 9.86, 12.448], [6.726, 8.988, 14.432], [0.482, 5.866, 14.112], [9.72, 4.389, 12.019], [12.572, 9.155, 13.928], [1.118, 5.77, 10.075], [4.423, 10.345, 11.475], [0.682, 9.415, 11.716], [6.756, 7.651, 7.357], [2.49, 9.972, 8.153], [6.859, 13.362, 8.819], [11.927, 3.79, 4.424], [4.415, 5.108, 8.63], [11.926, 1.713, 12.142], [0.422, 13.34, 12.248], [6.513, 11.48, 2.751], [6.336, 0.277, 3.829], [2.629, 4.169, 6.704], [11.737, 0.141, 10.414], [0.963, 2.203, 9.962], [9.907, 13.567, 3.065], [6.095, 4.17, 4.391], [12.673, 11.51, 2.213], [0.978, 6.963, 5.111], [7.947, 3.872, 8.849], [2.922, 13.17, 5.675], [3.07, 1.805, 3.746], [11.572, 12.715, 13.814], [5.233, 1.922, 10.773], [8.029, 12.372, 10.522], [6.821, 7.934, 3.959], [5.544, 1.634, 6.865], [2.818, 8.998, 0.113], [14.502, 12.993, 2.084], [9.099, 1.516, 6.045], [5.367, 6.178, 10.607], [1.069, 7.938, 2.955]]}}, "structure_relaxed_by_dft": {"cubic_cell_side_angstrom": 14.716, "positions_angstrom": {"Ge": [[13.265, 11.08, 4.358], [7.62, 1.612, 11.462], [14.337, 8.766, 5.938], [3.354, 2.111, 6.285], [12.85, 13.188, 11.941], [6.294, 5.883, 2.672], [3.869, 12.093, 7.594], [7.543, 9.347, 2.11], [11.695, 9.714, 11.914], [11.155, 3.282, 2.395], [5.801, 3.15, 8.833], [14.537, 5.938, 2.154], [2.272, 10.892, 10.602], [5.372, 2.232, 3.211], [11.776, 8.3, 8.598], [3.624, 0.625, 0.383], [8.756, 0.776, 3.921]], "Sb": [[4.673, 12.159, 0.001], [11.763, 1.791, 5.857], [10.707, 0.547, 14.301], [2.116, 3.797, 1.478], [6.171, 6.49, 14.163], [9.33, 8.565, 6.337], [10.14, 8.534, 14.537], [0.001, 3.229, 7.629]], "Se": [[7.138, 12.628, 0.785], [10.885, 6.608, 7.203], [8.966, 2.394, 2.178], [0.136, 3.847, 3.214], [12.073, 7.619, 10.839], [1.542, 1.684, 0.044], [12.512, 11.406, 10.441], [13.997, 9.107, 8.24], [12.284, 8.941, 4.706], [5.69, 11.395, 6.242], [8.114, 14.228, 12.514], [7.846, 7.166, 10.212], [1.377, 13.118, 10.388], [9.857, 9.895, 2.038], [12.75, 1.76, 1.24], [4.236, 14.205, 13.126], [10.185, 10.036, 8.304], [8.8, 6.516, 12.314], [1.394, 10.583, 13.837], [0.271, 3.994, 11.388], [14.357, 5.697, 8.401], [10.106, 12.318, 5.064], [1.799, 0.417, 7.032], [11.98, 3.006, 8.058], [0.745, 10.706, 5.121], [9.079, 1.864, 9.617], [4.376, 6.405, 1.417], [3.524, 13.556, 1.927], [12.246, 6.672, 2.181], [6.883, 10.314, 7.952], [12.29, 12.681, 5.829], [11.454, 4.99, 0.74], [3.944, 8.509, 12.583], [7.956, 5.484, 1.049], [5.326, 2.32, 0.83], [13.58, 0.383, 3.051], [4.56, 13.418, 9.468], [8.225, 3.033, 13.301], [9.461, 10.111, 12.548], [6.939, 8.979, 14.546], [0.689, 5.498, 0.011], [9.815, 4.396, 12.24], [12.66, 9.235, 14.018], [1.127, 5.797, 10.215], [4.47, 10.608, 11.63], [0.701, 9.586, 11.844], [6.952, 8.022, 7.445], [2.552, 10.232, 8.324], [6.882, 13.696, 8.948], [11.626, 4.08, 4.532], [4.673, 5.254, 8.656], [12.143, 1.794, 12.484], [0.436, 13.572, 12.486], [6.459, 11.399, 2.69], [6.46, 0.231, 3.893], [2.656, 4.222, 6.826], [11.894, 0.271, 10.731], [0.933, 2.287, 9.891], [9.926, 13.578, 3.103], [6.137, 4.209, 4.352], [13.039, 11.58, 2.065], [0.864, 6.818, 5.437], [8.07, 3.868, 8.924], [2.835, 13.389, 5.868], [3.165, 1.718, 3.9], [11.76, 12.93, 14.03], [5.34, 1.999, 10.888], [8.06, 12.674, 10.629], [6.884, 7.872, 3.889], [5.602, 1.684, 6.942], [2.893, 8.935, 14.675], [14.651, 13.301, 2.105], [9.221, 1.38, 6.134], [5.633, 6.381, 10.544], [1.281, 7.493, 3.205]]}}, "run_times": ["melt and quench on a learned NEP in LAMMPS, and an anneal on PET-MAD-S 1.6, 6 runs (100 atoms): 1,163 to 1,284 s each on 4 vCPUs (AMD EPYC).", "r²SCAN+rVV10 relaxation in VASP, 6 runs (100 atoms): 815 to 2,652 s each on 16 vCPUs (AMD EPYC, Intel Xeon).", "r²SCAN response to a field in VASP, 2 runs (100 atoms): 1,518 to 2,499 s each on 16 vCPUs (AMD EPYC).", "r²SCAN+rVV10 force constants in VASP, 2 runs (100 atoms): 665 to 1,122 s each on 16 vCPUs (AMD EPYC).", "r²SCAN+rVV10 elastic constants in VASP, 6 runs (100 atoms): 716 to 1,911 s each on 16 vCPUs (AMD EPYC, Intel Xeon).", "HSE06 levels in VASP, 4 runs (100 atoms): 217 to 2,929 s each on 16 vCPUs (AMD EPYC, Intel Xeon).", "r²SCAN optical spectrum in VASP, 4 runs (100 atoms): 513 to 857 s each on 16 vCPUs (AMD EPYC).", "r²SCAN response to a field in VASP, with no result, 2 runs: 154 to 469 s each on 16 vCPUs (AMD EPYC, Intel Xeon)."]}